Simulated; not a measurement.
{"formula": "GdVF6", "space_group": "Fm-3m", "property": "electric field gradients and quadrupole couplings", "method": {"name": "r²SCAN+U (U = 1 eV on V)", "program": "dft", "known_error": "In our tests on 74 crystals, none a known magnet or with a U, 83 quadrupole couplings lay typically 10% from the measured ones, but small ones can be far off, and in four salts with nearly degenerate d orbitals Fe's Mössbauer splittings were mostly 1.6 to 3 times too large."}, "notes": ["The gradients are for atoms at rest. Vzz is the tensor's principal value of largest size. A coupling is the size of eQVzz/h, for the isotope's tabulated quadrupole moment Q (Stone, IAEA, INDC(NDS)-0833, 2021).", "Spin–orbit coupling is left out, which can move the gradients at and beside Gd. In our tests it moved some heavy elements' by next to nothing, and Bi's in Bi₂Se₃ by over half.", "The gradient at Gd is less sure than the known error says: in our tests on three metals, Gd's was 0.4 to 1.6 times the measured one.", "The gradients are those of the magnetic state, whose order, uneven filling of the orbitals or slight distortion can give a site a gradient or an asymmetry that the structure's symmetry forbids. Where it makes a site's atoms differ, the largest is given. An NQR line leaves out the hyperfine field of that order, which would split it.", "The remaining notes are on the crystal's structure and ground state.", "In our tests on five chlorides and bromides, the gap in r²SCAN with a U was up to 1.5 eV too narrow. We have tested no fluoride, whose gap may be several eV too narrow.", "r²SCAN+U can choose the wrong magnetic order, or give one to a crystal that really has none."], "caution": "The crystal's structure or ground state is in some doubt; see the notes after the results.", "values": {"sites": {"Gd": {"Vzz_1e21_V_per_m2": 0.33, "asymmetry": 0.0, "isotope": "155Gd", "quadrupole_coupling_size_MHz": 10.2, "highest_NQR_line_MHz": 5.11}, "V": {"Vzz_1e21_V_per_m2": 8.49, "asymmetry": 0.0, "isotope": "51V", "quadrupole_coupling_size_MHz": 10.7, "highest_NQR_line_MHz": 2.29}, "F": {"Vzz_1e21_V_per_m2": 7.57, "asymmetry": 0.23, "Vzz_axis": "along ⟨100⟩ (towards a neighbouring V)"}}}, "structure": {"cell": {"a": 8.316}, "sites": [["Gd", "4a", 0, 0, 0], ["V", "4b", 0.5, 0.5, 0.5], ["F", "24e", 0.2667, 0, 0]], "relaxed_in": "r²SCAN+U (U = 1 eV on V)", "starting_structure": "a calculated one from the Open Quantum Materials Database"}, "ground_state": {"method": "r²SCAN+U", "program": "dft", "energy_above_hull_meV_per_atom": 71, "magnetic_order": "ferrimagnetic", "kind_of_order_is_decided_in_this_method": false}, "notes_on_the_results": {"notes": ["By Löwdin's projections, F's p orbital along the axis of Vzz holds 1.80 electrons, and the two across it 1.92 each on average. These counts move charge from anions to cations, so they compare only between sites with like neighbours, and to about 0.03 electron. In our tests an imbalance of under 0.2 electron followed the gradient poorly.", "The remaining notes are on the crystal's structure and ground state.", "The magnetic order is undecided, since the lowest states are too close to rank with confidence.", "The gap depends on the order: in r²SCAN+U and on the same k-points, another state, with opposed spins and no net moment, has a gap that is 0.09 eV wider.", "The electrons with a U may settle in several states, and this is the lowest that a search found in this cell."]}, "run_times": {"this_property": ["r²SCAN+U single point with electric field gradients (8 atoms, 320 k-points, spin-polarised): 28 s on 4 vCPUs (Intel Xeon).", "r²SCAN+U single point (8 atoms, 320 k-points, spin-polarised): 21 s on 4 vCPUs (Intel Xeon).", "Together these used 3.3 vCPU-minutes."]}}